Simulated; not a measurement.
{"formula": "SrAg2Ga2", "space_group": "P4/nmm", "property": "Bader charges", "method": {"name": "r²SCAN, with Bader's analysis of the density", "program": "our DFT code", "known_error": "In our tests on over 100 crystals, our DFT code's and VASP's mean charges of an element differed by 0.01 e in the median, and by about 0.3 e at most, in perchlorates, where our DFT code's match a calculation with all the electrons."}, "notes": ["Sites are numbered by element in the order of the structure's list, and are given only where an element's atoms differ by 0.05 e or more.", "A Bader charge is not an oxidation state: in a salt it's usually smaller, and in an alloy it also counts how the atoms share the space.", "Our own script averages the atoms' charges, and gives any maximum of the density on a bond between two like atoms of a non-metal or metalloid to those atoms.", "Electrons between the atoms, as in an electride, count as an atom's unless the density has a maximum there."], "caution": "The crystal's structure or ground state is in some doubt; see the notes after the results.", "values": {"mean_charges_e": {"Sr": 1.41, "Ag": -0.64, "Ga": -0.06}, "charges_of_unlike_sites_e": {"Ag1": -0.54, "Ag2": -0.75}, "mean_basin_volumes_Å3": {"Sr": 19.7, "Ag": 24.2, "Ga": 20.6}}, "structure": {"origin_choice": 2, "cell": {"a": 4.49, "c": 10.832}, "sites": [["Sr", "2c", 0.25, 0.25, 0.251], ["Ag", "2a", 0.75, 0.25, 0], ["Ag", "2c", 0.25, 0.25, 0.6322], ["Ga", "2b", 0.75, 0.25, 0.5], ["Ga", "2c", 0.25, 0.25, 0.8738]], "relaxed_in": "r²SCAN", "starting_structure": "a calculated one from the Alexandria database"}, "ground_state": {"method": "r²SCAN", "program": "our DFT code", "energy_above_hull_meV_per_atom": 52, "magnetic_order": "none"}, "notes_on_the_results": {"notes": ["The remaining notes are on the crystal's structure and ground state.", "Another structure of this formula, one from OQMD in space group I4/mmm, lies 29 meV per atom below the crystal."]}, "run_times": {"this_property": ["Our DFT code, r²SCAN single point with Bader charges (10 atoms, 384 k-points): 54 s on 4 vCPUs (Intel Xeon)."]}}